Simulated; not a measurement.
{"formula": "Mg4SnSb", "space_group": "P4/mmm", "property": "plasma frequency and Fermi velocity", "method": {"name": "r²SCAN", "program": "The DFT code and BoltzTraP2 26.3.1", "known_error": "In our tests on 28 metals, its plasma frequencies missed the measured ones by 13% in the median and were mostly too high, most of all in the magnets Fe and FeSn, at 1.7 and 2.6 times the measured."}, "notes": ["BoltzTraP2 interpolated the bands from 135 irreducible k-points. The sums over the Fermi surface are at 300 K, without spin–orbit coupling. The plasma frequency is Drude's, unscreened. All electrons are taken to have one mean free path λ, which isn't calculated. Correlations that make electrons heavier are left out."], "structure": {"cell": {"a": 4.807, "c": 6.805}, "sites": [["Mg", "4i", 0, 0.5, 0.242], ["Sn", "1a", 0, 0, 0], ["Sb", "1d", 0.5, 0.5, 0.5]], "relaxed_in": "r²SCAN", "starting_structure": "a calculated one from the Alexandria database"}, "values": {"plasma_frequency_eV": 4.86, "rms_fermi_velocity_1e5_m_per_s": 7.68, "resistivity_times_mean_free_path_1e-16_ohm_m2": 16.6, "lowest_plasma_frequency_eV": 4.69, "highest_plasma_frequency_eV": 4.94, "resistivity_times_mean_free_path_along_best_axis_1e-16_ohm_m2": 16.0, "resistivity_times_mean_free_path_along_worst_axis_1e-16_ohm_m2": 18.1}, "ground_state": {"method": "r²SCAN", "program": "dft", "energy_above_hull_meV_per_atom": 101, "magnetic_order": "none"}, "notes_on_the_results": {"notes": ["The plasma frequency is 4.94 eV in the ab plane and 4.69 along c, with a root mean square of 4.86. On their own k-mesh, these sums have 0.40 states per eV and atom at the Fermi level.", "The resistivity times λ is 16.0 × 10⁻¹⁶ Ω m² in the ab plane and 18.1 along c, with a harmonic mean of 16.6."]}, "run_times": {"this_property": ["r²SCAN single point with band energies, 2 runs (6 atoms, 256 k-points): 10 s (bands at 60 k-points) and 12 s (bands at 135 k-points) on 4 vCPUs (AMD EPYC).", "r²SCAN single point with band energies (6 atoms, 256 k-points, bands at 320 k-points): 9 s on 16 vCPUs (AMD EPYC).", "BoltzTraP2, band interpolation and Boltzmann transport, 2 runs (6 atoms, 4 bands): 12 s (135 irreducible k-points) and 15 s (60 irreducible k-points) on 4 vCPUs (AMD EPYC).", "Together these used 5.7 vCPU-minutes."]}}